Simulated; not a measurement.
{"formula": "CdZnSi2P4", "space_group": "I-4", "property": "dielectric response", "method": {"name": "r²SCAN perturbation theory, at 0 K", "program": "dft", "known_error": "In our tests against measurements, in r²SCAN, electronic permittivities of main-group and closed-shell compounds were typically 4% too high (65 crystals), and static ones under 20 were 4% off (85, mostly measured at room temperature)."}, "notes": ["The indices and the reflectance, at normal incidence, hold well below the gap and above the vibrations, and the polarisability is by Clausius and Mossotti's relation. A single permittivity is a mean over directions, and the single index and the reflectance follow from the mean electronic permittivity. The principal indices are listed lowest first, and the birefringence is their spread.", "Tensors have x along a and y in the plane of a and b, and a Born tensor is that of the atom at its site's listed position, with a row for each direction of the field. An element's sites are numbered in the structure's order.", "The listed frequencies are harmonic, at Γ and transverse, with each degenerate set given once. Stability away from Γ wasn't calculated.", "The static permittivity is for a cell that keeps its shape, so it leaves out any part from a piezoelectric strain.", "The remaining notes are on the crystal's structure and ground state.", "The gap in r²SCAN is typically 20 to 30% too narrow, by our tests."], "caution": "Some of these results are doubtful; see the notes after them.", "structure": {"cell": {"a": 5.527, "c": 10.512}, "sites": [["Cd", "2a", 0, 0, 0], ["Zn", "2c", 0, 0.5, 0.25], ["Si", "2b", 0, 0, 0.5], ["Si", "2d", 0, 0.5, 0.75], ["P", "8g", 0.2183, 0.2385, 0.6304]], "relaxed_in": "r²SCAN", "starting_structure": "a calculated one from the Open Quantum Materials Database"}, "values": {"static_permittivity": 11.8, "electronic_permittivity": 9.63, "ionic_permittivity": 2.13, "refractive_index": 3.1, "principal_refractive_indices": [3.098, 3.105, 3.105], "birefringence": 0.006, "reflectance_below_the_gap": 0.263, "electronic_polarisability_Å3_per_formula_unit": 28.4, "static_permittivity_tensor": [[11.8, 0, 0], [0, 11.8, 0], [0, 0, 11.6]], "electronic_permittivity_tensor": [[9.64, 0, 0], [0, 9.64, 0], [0, 0, 9.6]], "born_charges_e": [{"site": "Cd", "mean": 1.8, "tensor": [[1.88, 0.02, 0], [-0.02, 1.88, 0], [0, 0, 1.63]]}, {"site": "Zn", "mean": 1.85, "tensor": [[2.04, 0.02, 0], [-0.02, 2.04, 0], [0, 0, 1.48]]}, {"site": "Si1", "mean": 2.24, "tensor": [[2.06, -0.15, 0], [0.15, 2.06, 0], [0, 0, 2.59]]}, {"site": "Si2", "mean": 2.33, "tensor": [[2.33, 0.07, 0], [-0.07, 2.33, 0], [0, 0, 2.32]]}, {"site": "P", "mean": -2.05, "tensor": [[-2.02, 0.08, 0], [0.06, -2.14, -0.29], [0.01, -0.19, -2.0]]}], "infrared_active_frequencies_cm-1": [86, 105, 136, 172, 254, 302, 320, 324, 444, 449, 479, 488], "permittivity_that_each_adds": [0.01, 0.01, 0.02, 0.36, 0.14, 0.2, 0.31, 0.03, 0.05, 0.14, 0.6, 0.25], "other_optical_frequencies_cm-1": [312, 329, 383], "highest_polar_longitudinal_frequency_cm-1": 509}, "ground_state": {"method": "r²SCAN", "program": "dft", "energy_above_hull_meV_per_atom": 14, "magnetic_order": "none"}, "notes_on_the_results": {"notes": ["The k-mesh may be coarse for the vibrations. It wasn't refined further, since a small error in their forces would change the static permittivity by under 4%.", "Of the 2.13 that the ions add to the mean permittivity, 0.60 comes from the vibration at 479 cm⁻¹ (kinetic energy 55% Si and 45% P), 0.36 from that at 172 cm⁻¹ (31% P, 30% Si, 29% Zn and 11% Cd) and 0.31 from that at 320 cm⁻¹ (81% P). The polar vibrations' mean frequency, weighted by what each adds and taken over inverse squares, is 291 cm⁻¹. That leaves out those under 172 cm⁻¹, which together add only 0.05.", "The lowest optical vibration's kinetic energy is 44% Cd, 33% Zn and 19% P, and the highest one's 50% P and 50% Si."]}, "run_times": {"this_property": ["r²SCAN DFPT Γ-point phonons, permittivity and Born charges with their ground state (8 atoms, 5×5×5 k-mesh, further k-points of its own for the field's response): 24 s on 16 vCPUs (AMD EPYC)."]}}